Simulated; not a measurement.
{"formula": "C20H24Cl6Sn2", "space_group": "P-1", "property": "relaxed structure and formation energy", "method": {"name": "r²SCAN+rVV10", "program": "dft", "known_error": "On molecular and organic crystals with hydrogen in our tests, none with a Hubbard U, it put 14 formation energies 0.1 eV per atom below their measured enthalpies, and made volumes 5% too small, on average. Its competing phases and elements may have used any of our builds. Put on one zero, their energies agreed within 0.13 meV per atom in nine of ten, but about one magnetic run in fifty ended in another state."}, "notes": ["The values with spin–orbit coupling rest on a further run, with no atom moved. All the others leave it out.", "The hull is built from a list of measured and predicted phases of these elements, in the same method. Most of those were relaxed by a learned potential and then loosely by DFT, which in a few left the potential's cell as it was.", "The formation energy leaves out zero-point energy, which matters with so much hydrogen.", "The cohesive energy is relative to free atoms, and not to free molecules.", "An organic compound can lie far above the hull and still keep, since its bonds change only over high barriers.", "The groups are judged by their atoms' distances, and leave out bonds to metals.", "A label such as C1 counts that element's sites, in the structure's order.", "Our list of phases has no other structure of this formula, so none was compared.", "In a crystal of molecules, the gap in r²SCAN+rVV10 was typically 35 to 45% narrower than by G₀W₀ in our tests."], "caution": "Some of these results are doubtful; see the notes after them.", "values": {"formation_energy_eV_per_atom": -0.244, "energy_above_hull_meV_per_atom": 88, "cohesive_energy_eV_per_atom": 4.57, "band_gap_eV": 2.42, "gap_is_direct": true, "least_direct_gap_eV": 2.42, "density_g_per_cm3": 1.99, "volume_Å3_per_atom": 11.45, "magnetic_order": "none", "formation_energy_with_spin_orbit_eV_per_atom": -0.244, "band_gap_with_spin_orbit_eV": 2.43, "least_direct_gap_with_spin_orbit_eV": 2.43, "covalent_groups_of_non_metals_per_formula_unit": {"C20H24": 1}, "dimensions_of_bonding": 0, "is_polar": false, "nearest_neighbours_Å": {"C–H": 1.08, "C–C": 1.39, "Sn–C": 2.14, "Sn–Cl": 2.33}, "neighbours": {"Sn": "1 C at 2.14 Å and 3 Cl (2 at 2.33 and 1 at 2.35 Å) [SnCCl₃ tetrahedron, angles 101 to 121°]", "C1": "2 H at 1.09 Å (109° apart), 1 C at 1.52 Å and 1 Sn at 2.14 Å (C–C–Sn 113°)", "C2 and C10": "3 C at 1.39 to 1.50 Å", "C3, C4, C6 and C7": "1 H at 1.08 to 1.09 Å and 2 C at 1.39 to 1.41 Å (C–C–C 121 to 122°)", "C5, C8 and C9": "2 H at 1.09 to 1.10 Å (106 to 107° apart) and 2 C at 1.50 to 1.53 Å (C–C–C 113 to 115°)", "H1, H2, H3, H4, H5, H6, H7, H8, H9, H10, H11 and H12": "1 C at 1.08 to 1.10 Å", "Cl1, Cl2 and Cl3": "1 Sn at 2.33 to 2.35 Å"}, "lowest_mixture_of_other_formulas": [{"formula": "CH4", "space_group": "I-43m", "share_of_atoms": 0.577, "formation_energy_eV_per_atom": -0.258, "structure_is_from": "the Materials Project"}, {"formula": "C", "share_of_atoms": 0.269}, {"formula": "SnCl4", "space_group": "P2_1/c", "share_of_atoms": 0.096, "formation_energy_eV_per_atom": -1.183, "structure_is_from": "the Materials Project"}, {"formula": "SnCl2", "space_group": "Pnma", "share_of_atoms": 0.058, "formation_energy_eV_per_atom": -1.218, "structure_is_from": "the Materials Project"}], "energy_above_that_mixture_meV_per_atom": 88}, "structure": {"cell": {"a": 6.505, "b": 8.864, "c": 10.469, "alpha": 90.12, "beta": 88.5, "gamma": 80.72}, "sites": [["Sn", "2i", 0.0715, 0.0879, 0.2174], ["C", "2i", 0.0263, 0.3039, 0.1217], ["C", "2i", 0.0905, 0.5072, 0.5397], ["C", "2i", 0.1723, 0.3909, 0.6233], ["C", "2i", 0.1905, 0.6362, 0.5337], ["C", "2i", 0.2194, 0.3321, 0.0463], ["C", "2i", 0.3453, 0.4017, 0.6956], ["C", "2i", 0.3632, 0.647, 0.6062], ["C", "2i", 0.3658, 0.4588, 0.2359], ["C", "2i", 0.4089, 0.3418, 0.1269], ["C", "2i", 0.4446, 0.5296, 0.6883], ["H", "2i", -0.0274, 0.3896, 0.1952], ["H", "2i", 0.1036, 0.2881, 0.6317], ["H", "2i", 0.1029, 0.7072, 0.9401], ["H", "2i", 0.1375, 0.7295, 0.4697], ["H", "2i", 0.1771, 0.4402, -0.0048], ["H", "2i", 0.2601, 0.244, 0.9725], ["H", "2i", 0.246, 0.4268, 0.301], ["H", "2i", 0.3026, 0.5712, 0.1974], ["H", "2i", 0.4066, 0.3073, 0.7569], ["H", "2i", 0.4689, 0.2289, 0.166], ["H", "2i", 0.4392, 0.7468, 0.5959], ["H", "2i", 0.4661, 0.629, 0.9359], ["Cl", "2i", 0.2293, 0.0204, 0.7507], ["Cl", "2i", 0.2437, 0.0554, 0.4101], ["Cl", "2i", 0.2805, 0.9044, 0.0868]], "relaxed_in": "r²SCAN+rVV10", "before_relaxation": {"source": "a measured one from the Crystallography Open Database", "space_group": "P-1", "cell": {"a": 6.616, "b": 8.932, "c": 10.654, "alpha": 90.03, "beta": 90.44, "gamma": 99.49}, "sites": [["Sn", "2i", 0.0836, 0.0806, 0.2158], ["C", "2i", 0.0357, 0.2936, 0.1292], ["C", "2i", 0.091, 0.4978, 0.5419], ["C", "2i", 0.1722, 0.3958, 0.6207], ["C", "2i", 0.1881, 0.6447, 0.5303], ["C", "2i", 0.221, 0.3311, 0.0534], ["C", "2i", 0.3406, 0.397, 0.6953], ["C", "2i", 0.3584, 0.6464, 0.6044], ["C", "2i", 0.3724, 0.4543, 0.2383], ["C", "2i", 0.4097, 0.3414, 0.1359], ["C", "2i", 0.4411, 0.5435, 0.6813], ["H", "2i", 0.0269, 0.3728, 0.193], ["H", "2i", 0.0859, 0.2996, 0.6222], ["H", "2i", 0.0896, 0.7204, 0.9238], ["H", "2i", 0.1476, 0.725, 0.483], ["H", "2i", 0.2205, 0.4292, 0.0103], ["H", "2i", 0.2231, 0.2519, 0.9885], ["H", "2i", 0.2454, 0.4176, 0.2853], ["H", "2i", 0.3652, 0.5557, 0.203], ["H", "2i", 0.3788, 0.3172, 0.7443], ["H", "2i", 0.422, 0.2414, 0.1723], ["H", "2i", 0.4435, 0.7431, 0.6037], ["H", "2i", 0.4646, 0.6202, 0.9118], ["Cl", "2i", 0.2105, 0.0228, 0.7522], ["Cl", "2i", 0.2533, 0.0489, 0.4042], ["Cl", "2i", 0.2822, 0.9022, 0.088]]}}, "measured": ["The calculation began from the structure of COD 4073113 (Elhamzaoui et al., Organometallics, 2007, doi:10.1021/om070078p)."], "notes_on_the_results": {"notes": ["DFT reaches this structure both by itself and after a learned potential has taken the relaxation's first steps. No distortion of lower symmetry was looked for, except any that an order of spins or orbitals brings, so the crystal may be unstable against one.", "The crystal's relaxation moved far from the starting structure.", "The strongest bonds, judged by their lengths, form separate Sn₂C₂₀H₂₄Cl₆ groups, and the shortest contact between those is H–H at 2.35 Å. Between atoms other than H it is C–C at 3.43 Å.", "The formation energy is relative to grey Sn, graphite, H₂ molecules and Cl₂ molecules.", "No moments survive from a start with parallel spins.", "The band gap is direct, at the zone-boundary point k = (0, 0.5, 0). Here k is in the reciprocal axes of the conventional cell."]}, "run_times": {"relaxation_and_ground_state": ["The learned potential PET-MAD, first guess at the structure, which DFT may not use (52 atoms): 43 s on 4 vCPUs (AMD EPYC).", "r²SCAN+rVV10 single point, 3 runs (52 atoms): from 12 s (12 k-points) to 26 s (18 k-points, spin-polarised) on 16 vCPUs (Intel Xeon), summing to 63 s.", "r²SCAN+rVV10 relaxation, 5 runs (52 atoms): from 11 s (18 k-points, 2 steps) to 40 s (72 k-points, 2 steps) on 16 vCPUs (Intel Xeon), summing to 2.2 min.", "r²SCAN+rVV10 single point with band energies, 2 runs (52 atoms, 18 k-points): 15 s (bands at 30 k-points) and 31 s (bands at 78 k-points) on 16 vCPUs (Intel Xeon).", "r²SCAN+rVV10+SOC single point with band energies (52 atoms, 12 k-points, bands at 13 k-points): 22 s on 16 vCPUs (Intel Xeon).", "Together these used 74 vCPU-minutes."]}}